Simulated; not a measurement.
{"formula": "Y2O3", "space_group": "C2/m", "property": "point defect", "of": {"defect": "interstitial Li"}, "method": {"name": "r²SCAN supercell at one k-point, searched from several starting structures in PBEsol, corrected for its size, and set against HSE06's band edges", "program": "VASP 6.6.1, with our DFT code for the band edges and the permittivity, and pydefect 0.10.1 for the correction", "known_error": "This sort of defect wasn't checked systematically, but donors' levels deeper than 0.1 eV were 0.4 eV from measured ones on average, and anion vacancies' 0.6 eV; formation energies were 0.5 eV off for Schottky and Frenkel pairs, nearly all in halides, and a like calculation of neutral oxygen vacancies was 0.8 eV off."}, "notes": ["Charges from +1 to −1 were calculated, in a supercell of 75 atoms whose images lie 10.2 Å apart. There, at one mean-value k-point, away from Γ, VASP relaxed ten defect structures with PBEsol, and then, with r²SCAN, the best at each charge that the defect held. A relaxation stops, often at its first step in the second functional, once it is predicted to gain under 4 meV more in the first or 8 meV in the second, and that gain is counted. One that runs out of steps may have up to 50 meV left. The size correction (after Kumagai and Oba) uses a static permittivity of 17 to 26 by axis.", "Each charge's spin was chosen in PBEsol, at a k-point that splits degenerate levels, so a higher one may be the true one. Only its likeliest places were calculated, so a lower one may have been missed. Only the nearest neighbours are listed, so longer bonds may be left out. HSE06 often makes so wide a gap too narrow, by a few tenths of an eV or, in the widest, by over 2 eV, so levels may lie further from one edge or both than is given, and one just inside the true gap may be missed. The edges' error also passes into the formation energies of charged states, and of those with a shallow or localised carrier.", "The remaining notes are on the crystal's structure and ground state.", "A real form can lie above another if it is made at high pressure or temperature. DFT can also misrank two forms, as r²SCAN puts rutile above anatase, and hcp Co above bcc.", "The gap in r²SCAN is typically 20 to 30% too narrow, by our tests."], "caution": "Some of these results are doubtful; see the notes after them.", "values": {"host_band_gap_eV": 5.61, "stable_charges": [1], "further_charges_may_be_stable": true, "transition_levels": [], "formation_energy_with_fermi_level_at_valence_band_top_eV": {"+1": -3.33}, "formation_energy_with_fermi_level_in_mid_gap_eV": -0.53, "growth_for_these_energies": {"favours_the_defect": "most", "chemical_potentials_from_elements_at_0_K_eV": {"Li": 0.0}, "in_equilibrium_with": ["elemental Li"]}}, "structure": {"cell": {"a": 13.947, "b": 3.489, "c": 8.613, "beta": 100.2}, "sites": [["Y", "4i", 0.1353, 0, 0.4875], ["Y", "4i", 0.1906, 0, 0.137], ["Y", "4i", 0.4671, 0, 0.1866], ["O", "2a", 0, 0, 0], ["O", "4i", 0.0291, 0, 0.6569], ["O", "4i", 0.2934, 0, 0.3767], ["O", "4i", 0.3254, 0, 0.0302], ["O", "4i", 0.3724, 0, 0.7177]], "relaxed_in": "r²SCAN", "starting_structure": "a calculated one from the Materials Project"}, "ground_state": {"method": "r²SCAN", "program": "our DFT code", "energy_above_hull_meV_per_atom": 34, "magnetic_order": "none"}, "notes_on_the_results": {"notes": ["Aligned by the mean electrostatic potential, HSE06's valence-band top lies 0.74 eV below r²SCAN's, and its conduction-band bottom 0.27 eV above r²SCAN's, whose gap is 4.59 eV with the supercell's settings. Unless it is said below, a deep level stays put while those edges move, so its depth changes by that edge's shift.", "At a charge of +1, it has 5 O at 1.92 to 2.30 Å. At a charge of −1, with two unpaired electrons and 56% of the atoms' spin on five Y and one Li, it has 4 O at 2.01 to 2.09 Å.", "At a charge of −1 the defect has more electrons than its kind usually holds. The extra electrons may be trapped on the host's atoms beside it, and no run shows whether they would be lower if trapped far away.", "These further numbers aren't settled. A state at a charge of 0 isn't counted, since a carrier might trap itself more deeply. If it is counted, then by r²SCAN's own states, at +1, 0 and −1, the metastable (+1/0) lies 0.07 eV below the conduction-band bottom. At a charge of 0 the search for a trapped electron found one that is bound by 0.51 eV, but only 14% of it lies on its leading atom. The distortion that traps the electron costs 1.01 eV, so that its light would peak at 4.09 eV.", "A charge more negative than 0 would be unusual for this defect, and isn't counted. Whether a charge more negative than +1 is stable isn't known, since that turns on an energy that this method can't give.", "These numbers aren't settled, and are only for information. With the Fermi level at the valence-band top, the formation energy came out at 7.62 eV at a charge of −1. Counted from the valence-band top, the runs put the level (+1/−1) at 5.48 eV.", "With the Fermi level less than 3.33 eV above the valence-band top its energy is below zero, so it would form until it had pushed the Fermi level back.", "The remaining notes are on the crystal's structure and ground state.", "The crystal lies 34 meV per atom above another structure of this formula, a measured one (COD 1513300) in space group Ia-3."]}, "run_times": {"this_property": ["Our DFT code, r²SCAN single point (15 atoms, 60 k-points): 8 s on 4 vCPUs (AMD EPYC).", "Our DFT code, HSE06 single point with band energies (15 atoms, 36 k-points, bands at 3 k-points): 51 s on 16 vCPUs (AMD EPYC).", "Our DFT code, r²SCAN single point with band energies (15 atoms, 108 k-points, bands at 4 k-points): 9 s on 4 vCPUs (AMD EPYC).", "Our DFT code, r²SCAN DFPT Γ-point phonons, permittivity and Born charges with their ground state (15 atoms, 60 k-points, further k-points of its own for the field's response): 31 s on 16 vCPUs (Intel Xeon).", "pydefect, finite-size charge corrections, 16 runs: 2 to 4 s each on 4 vCPUs, summing to 40 s.", "Its runs, timed or not, include those on the perfect crystal, and any on an element, but not those behind its hull of competing phases."]}}